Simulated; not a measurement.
{"reaction": "AlMe2Cl(NH2Me) → AlMe2Cl + MeNH2", "what": "Loss of NH2Me from chlorodimethyl(methylamine)aluminium as a neutral molecule, in the gas", "ligands": {"Me": "methyl", "NH2Me": "methylamine"}, "about": "Each species is calculated as one uncharged molecule in vacuum, in its lowest form found, whatever its form in a real solid, liquid or vapour. Molecules are chosen to fill series, and some have never been made.", "series": ["Loss of L from AlMe2ClL as a neutral molecule, in the gas"], "method": {"program": "The DFT code, in Gaussian basis sets, with all electrons and scalar relativity (X2C).", "structures": "Shapes, conformers and spins were searched with the learned potential OrbMol-v2. The lowest few of each spin were then relaxed in PBE0-D3(BJ), which also gave the harmonic vibrations. That used x2c-TZVPPall on C and H, and the energies' basis on other atoms.", "energies": "Single points on those structures, each with a search for lower electronic states, in x2c-TZVPPall (quadruple zeta from K on) with added diffuse functions, and with no counterpoise correction. Open shells are unrestricted, and so is a singlet where that lowers it. Each species has the spin that is lowest in ωB97M-V, which is the main method. ωB97M(2) is a double hybrid.", "CCSD(T)": "On restricted Hartree–Fock orbitals, in x2c-TZVPPall, plus MP2's change on going to x2c-QZVPPall with added diffuse functions. Hf to Hg instead have cc-pwCVTZ-PP and cc-pwCVQZ-PP, with core potentials. The valence is correlated, with any shells just under it, and the rest is frozen. It isn't extrapolated to a complete basis.", "thermal_terms": "An ideal gas at 1 bar, of rigid rotors with PBE0-D3(BJ)'s unscaled harmonic vibrations. The entropy of modes under about 100 cm⁻¹ is damped by Grimme's formula. Only one conformer counts, so entropies and free energies of floppy molecules are rough. All the methods share these terms, and the spin–orbit shift.", "charges_and_bond_orders": "Intrinsic charges and spin populations come from the DFT code's own form of intrinsic atomic orbitals, and bond orders are Wiberg–Mayer indices in similar orbitals.", "spin_orbit_coupling": "Only degenerate radicals' first-order lowering is counted, from their PBE0 orbitals, or for a free atom from the DFT code's built-in PBE atom."}, "check_against_measurements": "On 25 measured binding enthalpies of neutral ligands (mostly CO on transition metals, and amines and ethers on group 13), ωB97M-V is off by a mean of 13 kJ/mol (12%), and misses the marks that were set beforehand. Its changes between like molecules are 52% off, and 23 of the 27 clear ones have the right sign. The other methods' mean errors are PBE0-D3(BJ) 14% (a miss), r²SCAN-D4 17% (a miss), ωB97M(2) 27% (a miss), CCSD(T) 9.9% on 18. CCSD(T)'s leaves out 2 cases with a free Cu atom or opposed spins, withheld by a rule made after this check showed that such values can be far off.", "check_of_the_search": "Of 139 random reactions that were searched again, with 2.5 times the effort and other random starts, 0 of 263 species and 2 of 32 saddles came out over 4 kJ/mol lower. The largest fall in a barrier was 41 kJ/mol (13%). The reaction enthalpies moved by a mean of 0.1 kJ/mol (0.04%). That leaves out 1 whose repeat hadn't ended.", "products_less_reactants": {"enthalpy_at_298_K_kJ_per_mol": {"ωB97M-V": 127.4, "PBE0-D3(BJ)": 128.6, "r²SCAN-D4": 130.1, "ωB97M(2)": 128.1, "CCSD(T)": 129.7}, "agreement": "The 5 values agree on its sign. They span 3 kJ/mol, or 2% of ωB97M-V's.", "its_parts_kJ_per_mol": {"ωB97M-V electronic energy": 136.4, "spin–orbit shift": 0.0, "PBE0-D3(BJ) zero-point energy": -11.2, "heating to 298 K": 2.2}, "PBE0-D3(BJ)_entropy_at_298_K_J_per_mol_K": 164, "ωB97M-V_Gibbs_energy_at_1_bar_kJ_per_mol": {"298 K": 79, "500 K": 46, "700 K": 14}, "D3(BJ)_dispersion's_part_of_PBE0's_value_kJ_per_mol": 13.8}, "the_broken_bond_in_PBE0-D3(BJ)": {"ligand": "NH2Me", "distances_Å": {"Al–N": 2.041}, "bond_order": 0.4, "relaxed_force_constant_N_per_m": 118, "ligand's_intrinsic_charge_e": 0.25, "ligand's_Bader_charge_e": 0.02, "electronic_energy_to_part_the_unrelaxed_fragments_kJ_per_mol": 163, "their_relaxation_afterwards_kJ_per_mol": {"the rest": -24, "the ligand": -2}}, "ceilings_on_the_rate": {"method": "A rough ceiling, as no path was searched: the equilibrium constant, times the rate at which the two products would rejoin if every collision of hard spheres 5 Å across did so, and at most kT/h. A barrier to rejoining, a change of spin or the need to line up makes the real rate lower, perhaps by powers of ten. It's the forward rate alone, in the high-pressure limit, so a small molecule at a reactor's pressure can be far slower, and a surface far faster. The rates aren't checked against measurements, and an error of 10 kJ/mol changes one 8-fold at 300 °C. The methods share their entropies, whose error can be tenfold too, and isn't in the spread.", "200 °C": {"log10_of_the_rate_per_s": {"ωB97M-V": 4.4, "PBE0-D3(BJ)": 4.3, "r²SCAN-D4": 4.1, "ωB97M(2)": 4.3, "CCSD(T)": 4.1}, "spread_across_methods_in_powers_of_ten": 0.3, "in_ωB97M-V": {"set_by": "the products' parting", "ΔH_kJ_per_mol": 126, "log10_of_the_prefactor_of_exp(−ΔH/RT)_per_s": 18.3}}, "300 °C": {"log10_of_the_rate_per_s": {"ωB97M-V": 6.8, "PBE0-D3(BJ)": 6.7, "r²SCAN-D4": 6.5, "ωB97M(2)": 6.7, "CCSD(T)": 6.6}, "spread_across_methods_in_powers_of_ten": 0.2, "in_ωB97M-V": {"set_by": "the products' parting", "ΔH_kJ_per_mol": 124, "log10_of_the_prefactor_of_exp(−ΔH/RT)_per_s": 18.1}}, "400 °C": {"log10_of_the_rate_per_s": {"ωB97M-V": 8.4, "PBE0-D3(BJ)": 8.3, "r²SCAN-D4": 8.2, "ωB97M(2)": 8.4, "CCSD(T)": 8.3}, "spread_across_methods_in_powers_of_ten": 0.2, "in_ωB97M-V": {"set_by": "the products' parting", "ΔH_kJ_per_mol": 123, "log10_of_the_prefactor_of_exp(−ΔH/RT)_per_s": 18.0}}}, "species": [{"species": "AlMe2Cl(NH2Me)", "name": "chlorodimethyl(methylamine)aluminium", "formula": "C3H11AlClN", "spin": "singlet", "starts_relaxed": {"by the learned potential": 40, "by DFT, until clearly higher": 3}, "in_PBE0-D3(BJ)": {"bonds_to_the_centre": [{"ligand": "Me", "count": 2, "distances_Å": {"Al–C": 1.961}, "bond_order": 0.78, "relaxed_force_constant_N_per_m": 223, "ligand's_intrinsic_charge_e": -0.42}, {"ligand": "Cl", "count": 1, "distances_Å": {"Al–Cl": 2.17}, "bond_order": 0.8, "relaxed_force_constant_N_per_m": 181, "ligand's_intrinsic_charge_e": -0.46}, {"ligand": "NH2Me", "count": 1, "distances_Å": {"Al–N": 2.041}, "bond_order": 0.4, "relaxed_force_constant_N_per_m": 118, "ligand's_intrinsic_charge_e": 0.25}], "angles_degrees": {"C–Al–C": [121], "C–Al–Cl": [114], "C–Al–N": [102, 105], "Cl–Al–N": [96]}, "centre's_charge_e": {"intrinsic": 1.05, "Bader": 2.37}, "dipole_moment_D": 5.67, "highest_filled_level_eV": -7.11, "orbital_gap_eV": 6.35, "zero_point_energy_kJ_per_mol": 369.8, "entropy_at_298_K_J_per_mol_K": 427, "strongest_harmonic_infrared_bands_[cm⁻¹,km/mol]": [[693, 106], [703, 102], [734, 162], [1043, 70], [1221, 73]], "atoms_Å": "Al 0.000 0.000 0.000; C 1.381 -1.225 -0.662; H 2.192 -0.711 -1.185; H 0.974 -1.984 -1.341; H 1.840 -1.768 0.169; C -1.580 -0.668 0.953; H -1.302 -1.042 1.943; H -2.334 0.107 1.116; H -2.067 -1.500 0.433; Cl 0.768 1.877 0.774; C 0.136 1.270 -2.693; N -0.829 0.804 -1.683; H 0.820 1.969 -2.215; H -0.356 1.759 -3.534; H 0.709 0.418 -3.053; H -1.482 0.145 -2.095; H -1.384 1.588 -1.353"}}, {"species": "AlMe2Cl", "name": "chlorodimethylaluminium (DMAC)", "formula": "C2H6AlCl", "spin": "singlet", "starts_relaxed": {"by the learned potential": 16, "by DFT, until clearly higher": 1}, "in_PBE0-D3(BJ)": {"bonds_to_the_centre": [{"ligand": "Me", "count": 2, "distances_Å": {"Al–C": 1.941}, "bond_order": 0.83, "relaxed_force_constant_N_per_m": 238, "ligand's_intrinsic_charge_e": -0.37}, {"ligand": "Cl", "count": 1, "distances_Å": {"Al–Cl": 2.114}, "bond_order": 0.94, "relaxed_force_constant_N_per_m": 235, "ligand's_intrinsic_charge_e": -0.39}], "angles_degrees": {"C–Al–C": [128], "C–Al–Cl": [116]}, "centre's_charge_e": {"intrinsic": 1.14, "Bader": 2.31}, "dipole_moment_D": 2.12, "highest_filled_level_eV": -7.92, "orbital_gap_eV": 7.22, "zero_point_energy_kJ_per_mol": 189.9, "entropy_at_298_K_J_per_mol_K": 350, "strongest_harmonic_infrared_bands_[cm⁻¹,km/mol]": [[454, 36], [693, 64], [722, 99], [748, 165], [1220, 48]], "atoms_Å": "Al 0.000 0.000 0.000; C -1.931 0.052 -0.186; H -2.400 -0.671 0.487; H -2.225 -0.234 -1.200; H -2.353 1.036 0.026; C 1.180 1.457 0.505; H 0.649 2.398 0.658; H 1.944 1.617 -0.261; H 1.714 1.215 1.428; Cl 0.928 -1.859 -0.391"}}, {"species": "MeNH2", "name": "methylamine", "formula": "CH5N", "smiles": "CN", "spin": "singlet"}], "run_times": ["search over shapes, conformers and spins, with the learned potential OrbMol-v2, 3 runs (7 to 17 atoms): 12 to 88 s each on 4 vCPUs (AMD EPYC, Intel Xeon).", "PBE0-D3(BJ) relaxations and vibrations, in the DFT code (17 atoms): 142 s on 8 vCPUs (AMD EPYC).", "single points in four functionals, with PBE0's charges and bond orders, in the DFT code (17 atoms): 63 s on 8 vCPUs (AMD EPYC).", "PBE0-D3(BJ) relaxations and vibrations, in the DFT code, 2 runs (7 to 10 atoms): 18 to 24 s each on 4 vCPUs (AMD EPYC).", "single points in four functionals, with PBE0's charges and bond orders, in the DFT code, 2 runs (7 to 10 atoms): 11 to 35 s each on 4 vCPUs (AMD EPYC).", "CCSD(T) in a triple-zeta basis, and MP2 in a quadruple-zeta one, in the DFT code (17 atoms): 67 s on 16 vCPUs (AMD EPYC).", "CCSD(T) in a triple-zeta basis, and MP2 in a quadruple-zeta one, in the DFT code (10 atoms): 15 s on 8 vCPUs (AMD EPYC).", "CCSD(T) in a triple-zeta basis, and MP2 in a quadruple-zeta one, in the DFT code (7 atoms): 5 s on 4 vCPUs (AMD EPYC).", "PBE0-D3(BJ) single points of the two unrelaxed fragments, in the DFT code (10 atoms): 6 s on 4 vCPUs (AMD EPYC)."]}